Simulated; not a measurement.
{"title": "On fluorinated bixbyite In₂O₃(111), with 3.4 F per nm², SiCl₃(CH₃) hands one Cl to one In atom, and leaves with one of the surface's halogen atoms", "sort": "barrier of a ligand exchange", "process": "A model of a step in thermal atomic layer etching. Materials and reagents are varied systematically, so this pair needn't be a known or workable etch.", "equation": "F* + SiCl₃(CH₃) → Cl* + SiFCl₂(CH₃)", "notation": "A star marks what is bound to the surface. Each gas is the one written molecule, though some would condense or form dimers, as those of Al and Ga do strongly.", "surface": "fluorinated bixbyite In₂O₃(111), with 3.4 F per nm². The reacting atom is one of the top In atoms, chosen for its bonds to F. It starts with 3 O and 3 F as neighbours, of which no F is terminal. Only paths that hand the ligand to that atom were searched.", "series": [{"series": "On fluorides and fluorinated surfaces, SiCl₃(CH₃) hands one Cl to a metal atom, and leaves with one of the surface's halogen atoms", "what_changes": "the surface", "here": "fluorinated bixbyite In₂O₃(111), with 3.4 F per nm²"}, {"series": "On fluorinated bixbyite In₂O₃(111), with 3.4 F per nm², a reagent hands one Cl to one In atom, and leaves with one of the surface's halogen atoms", "what_changes": "the reagent", "here": "SiCl₃(CH₃)"}, {"series": "On fluorinated bixbyite In₂O₃(111), with 3.4 F per nm², a compound of Si hands one Cl to one In atom, and leaves with one of the surface's halogen atoms", "what_changes": "the ligands that stay", "here": "SiCl₃(CH₃)"}], "method": {"slab": "The slab was cut from the bulk crystal, with 3 trilayers, of which the lowest is held. Some of the top layer's O were each exchanged for two F, at places that were sought with the learned potential PET-MAD and ranked in r²SCAN+rVV10. Its back has the same ending, which is held too. For this record DFT relaxed all but the 43 held atoms of the slab's 126 (In₄₈O₆₆F₁₂), in a periodic cell of 14.32 by 14.32 Å at 120° (1.78 nm²) that is 27.5 Å high.", "dft": "Plane-wave PAW DFT, with a cutoff of 570 eV (around which the plane waves fade out), a 2×2 mesh of k-points shifted from Γ by 0.5 and 0.5 of a step, Gaussian smearing of 0.02 eV and a dipole correction. Each gas is one molecule in a box, at the same cutoff. Structures were converged on r²SCAN+rVV10's own forces, to 0.03 eV/Å unless a doubt says otherwise, by our optimiser, in which a learned potential only chooses the next point. Each energy is then a single point with a search for lower electronic states, magnetic ones included. The values in HSE06-D3(BJ), rev-vdW-DF2, RPBE and ωB97M-V are such single points on r²SCAN+rVV10's structures, and not those methods' own minima or saddles. RPBE has no dispersion term, so can put a state that dispersion binds, as it does a large adsorbed molecule, far too high.", "search": "Paths were searched with the potential PET-MAD (PET-MAD-S 1.6, learned from r²SCAN without spin), with D3(BJ) added. From 36 choices of reacting atoms it relaxed 203 poses with the bonds half made, tried to climb from 32 of them to saddles, and drove the bonds from 20 other starts, and found 13 paths, repeats included. The choices were of these sorts: Si goes to a bridging F of the same In atom; Si goes to a bridging F that isn't bonded to that In atom. 6 of the lowest paths were then tried in DFT. The record gives one that runs downhill from the gas if there is one, and otherwise the lowest, preferring those without side reactions. Each saddle has a negative curvature in DFT, and was followed down on both sides. A lower path, or another reaction altogether, may exist. Any barrier between the gas and the path's start wasn't searched for in DFT. Where a path's products lie above its saddle, it was ranked mostly by their energy in the potential. The potential also searched for deeper bound states, from about 30 starts in which the ligand had already passed. By the potential, none was deep enough for its rise to the products to exceed the path's largest. DFT relaxed the adsorbed complex from a given start, which was adapted from a like gas's structure on this face.", "zero_point_terms": "They are harmonic, from the vibrations of 17 atoms at and around the reacting bonds, with all the others held.", "warnings": "The optimiser's points go through the program's interface for dynamics, which can warn of a trajectory's energy whenever the search jumps to an unrelated structure. A real change of electronic state at a given structure shows against its single point, and is then listed as a doubt."}, "known_errors": ["This sort missed our check against the temperatures at which chlorosilanes begin to exchange Cl for F on fluoride powders, which tests only an order. Over 14 cases, the path's highest point over the free reagent in r²SCAN+rVV10 put 16 of 22 like pairs (73%) in the measured order, where the mark was 75% and chance gives 50%. No other reagent or sort of surface was tested. Si(CH₃)₄, which doesn't react, lay above SiCl₄ on 5 of the 5 fluorides that have both values, where the mark was 5 of 6. No single step's measured barrier was found.", "A search with twice the effort and another seed led DFT to a highest saddle or a product over 0.1 eV lower in 8 of 28 repeated cases (by up to 1.19 eV), and to another sort of outcome in 3. On bare oxides alone, it found a lower one in 4 of 7. A finer k-mesh changed 14 cases' energies by 0.003 eV on average (0.4% of their mean size), and by at most 0.01.", "Molecules and crystals passed our check of the changes between like cases, against measured or tabulated enthalpies, which include the vibrations that these energies lack. r²SCAN+rVV10's mean errors, with their shares of the enthalpies' mean size, were 0.17 eV (5%) for 19 sublimations of halides, 0.10 eV (9%) for 13 gaseous dimers and adducts, 0.31 eV (33%) for 9 gas reactions that each exchange two to four F for Cl (half of it from InF₃ alone) and 0.33 eV (35%) for 4 reactions that form gaseous acetylacetonates. In the first two groups its values mostly lie above the enthalpies. On r²SCAN+rVV10's structures the four shares were 4, 8, 50 and 52% in HSE06-D3(BJ); 11, 10, 39 and 46% in rev-vdW-DF2; 43, 42, 41 and 53% in RPBE; 4, 5, 35 and 24% in ωB97M-V.", "Energies are electronic ones, extrapolated to no smearing, with no zero-point, thermal or entropy terms and no spin–orbit coupling. They hold for this slab and coverage, and the slab's size wasn't varied for this case."], "doubts": ["Some of these results are doubtful; see the notes after them."], "reacting_bonds": {"site_and_mechanism": "Si goes to a bridging F of the same In atom", "bonds_to_form": ["Cl128–In102", "Si127–F122"], "bonds_to_break": ["Si127–Cl128"], "bonds_free_to_break_or_stay": ["F122–In102"]}, "outcome": "One saddle was found on the path.", "values": [{"quantity": "barrier", "definition": "The energy of the saddle less that of the adsorbed complex. The path itself starts 0.33 eV above the latter, and no barrier between those two was calculated.", "eV": {"r²SCAN+rVV10": 1.11, "HSE06-D3(BJ)": 1.12, "rev-vdW-DF2": 1.13, "RPBE": 1.4, "ωB97M-V": 1.1}, "agreement": "The slab's 4 methods with dispersion span 0.03 eV, or 3% of r²SCAN+rVV10's value.", "zero_point_term_to_add_eV": {"r²SCAN+rVV10": 0.01}}, {"quantity": "saddle's energy from the gas", "definition": "The energy of the saddle less that of the reactants apart. It's negative where the saddle lies below the gas's level.", "eV": {"r²SCAN+rVV10": 0.27, "HSE06-D3(BJ)": 0.19, "rev-vdW-DF2": 0.49, "RPBE": 1.71, "ωB97M-V": 0.24}, "agreement": "The slab's 4 methods with dispersion agree on the sign, and span 0.30 eV, or 111% of r²SCAN+rVV10's value. RPBE, without dispersion, has the same sign as r²SCAN+rVV10.", "zero_point_term_to_add_eV": {"r²SCAN+rVV10": 0.03}}, {"quantity": "reverse barrier", "definition": "The energy of the saddle less that of the path's end.", "eV": {"r²SCAN+rVV10": 1.83, "HSE06-D3(BJ)": 1.84, "rev-vdW-DF2": 1.77, "RPBE": 1.96, "ωB97M-V": 1.84}, "agreement": "The slab's 4 methods with dispersion span 0.07 eV, or 4% of r²SCAN+rVV10's value.", "zero_point_term_to_add_eV": {"r²SCAN+rVV10": -0.01}}, {"quantity": "largest rise", "definition": "Each method's own largest rise from one state to a later one, between the reactants and the products, among the states that it calculated. In r²SCAN+rVV10 it's from the adsorbed complex to the saddle.", "eV": {"r²SCAN+rVV10": 1.11, "HSE06-D3(BJ)": 1.12, "rev-vdW-DF2": 1.13, "RPBE": 1.71, "ωB97M-V": 1.1}, "agreement": "The slab's 4 methods with dispersion span 0.03 eV, or 3% of r²SCAN+rVV10's value.", "zero_point_term_to_add_eV": {"r²SCAN+rVV10": 0.01}}, {"quantity": "adsorption energy", "definition": "The energy of the adsorbed complex less that of the reactants apart. It's negative where the gas binds, before it reacts. The whole face wasn't searched.", "eV": {"r²SCAN+rVV10": -0.84, "HSE06-D3(BJ)": -0.93, "rev-vdW-DF2": -0.64, "RPBE": 0.31, "ωB97M-V": -0.86}, "agreement": "The slab's 4 methods with dispersion agree on the sign, and span 0.29 eV, or 35% of r²SCAN+rVV10's value. RPBE, without dispersion, has the opposite sign to r²SCAN+rVV10.", "zero_point_term_to_add_eV": {"r²SCAN+rVV10": 0.02}}, {"quantity": "reaction energy", "definition": "The energy of the products apart less that of the reactants apart. It's negative where the step releases energy. The surface after was relaxed from this path's end, and may not be in its lowest form.", "eV": {"r²SCAN+rVV10": -0.91, "HSE06-D3(BJ)": -0.99, "rev-vdW-DF2": -0.83, "RPBE": -0.63, "ωB97M-V": -0.93}, "agreement": "The slab's 4 methods with dispersion agree on the sign, and span 0.16 eV, or 18% of r²SCAN+rVV10's value. RPBE, without dispersion, has the same sign as r²SCAN+rVV10.", "zero_point_term_to_add_eV": {"r²SCAN+rVV10": 0.02}}, {"quantity": "reaction energy before anything leaves", "definition": "The energy of the path's end less that of the reactants apart.", "eV": {"r²SCAN+rVV10": -1.56, "HSE06-D3(BJ)": -1.65, "rev-vdW-DF2": -1.28, "RPBE": -0.25, "ωB97M-V": -1.6}, "agreement": "The slab's 4 methods with dispersion agree on the sign, and span 0.37 eV, or 24% of r²SCAN+rVV10's value. RPBE, without dispersion, has the same sign as r²SCAN+rVV10.", "zero_point_term_to_add_eV": {"r²SCAN+rVV10": 0.04}}, {"quantity": "desorption energy of what leaves", "definition": "The energy of the products apart less that of the path's end. It includes the surface's relaxation afterwards, and no barrier to it was searched for.", "eV": {"r²SCAN+rVV10": 0.65, "HSE06-D3(BJ)": 0.66, "rev-vdW-DF2": 0.45, "RPBE": -0.38, "ωB97M-V": 0.67}, "agreement": "The slab's 4 methods with dispersion agree on the sign, and span 0.22 eV, or 34% of r²SCAN+rVV10's value. RPBE, without dispersion, has the opposite sign to r²SCAN+rVV10.", "zero_point_term_to_add_eV": {"r²SCAN+rVV10": -0.03}}], "rate_constants": {"about": "log₁₀ of rates in s⁻¹ over one saddle at one site, by harmonic transition-state theory. Each takes its method's energies, and r²SCAN+rVV10's quantum vibrations of the atoms that the zero-point terms cover, with those under 50 cm⁻¹ raised to that. The spread is that of the methods with dispersion. It isn't the whole error, since tunnelling, other paths, anharmonic motion and the other atoms' entropy are left out. None is given where a barrier is too low for the theory, or from a molecule that the method binds by under 3kT. They haven't been checked against measurements, and aren't rates of growth or etching.", "tables": [{"of": "From the gas over the saddle. It's for a free site and an ideal gas at 1 Torr, and holds while adsorbed molecules mostly desorb again. None is given where they would mostly fill the site.", "rates": [{"celsius": 150, "log10_per_second": {"r²SCAN+rVV10": -4.0, "HSE06-D3(BJ)": -3.0, "rev-vdW-DF2": -6.6, "RPBE": -21.1, "ωB97M-V": -3.6}, "spread_in_decades": 3.6}, {"celsius": 250, "log10_per_second": {"r²SCAN+rVV10": -3.2, "HSE06-D3(BJ)": -2.4, "rev-vdW-DF2": -5.3, "RPBE": -17.0, "ωB97M-V": -2.9}, "spread_in_decades": 2.9}, {"celsius": 350, "log10_per_second": {"r²SCAN+rVV10": -2.6, "HSE06-D3(BJ)": -1.9, "rev-vdW-DF2": -4.4, "RPBE": -14.2, "ωB97M-V": -2.3}, "spread_in_decades": 2.5}]}, {"of": "From the adsorbed complex over the saddle. The molecule can desorb instead, so this doesn't rank gases by how readily they react.", "rates": [{"celsius": 150, "log10_per_second": {"r²SCAN+rVV10": -1.5, "HSE06-D3(BJ)": -1.6, "rev-vdW-DF2": -1.8, "RPBE": null, "ωB97M-V": -1.4}, "spread_in_decades": 0.4}, {"celsius": 250, "log10_per_second": {"r²SCAN+rVV10": 1.0, "HSE06-D3(BJ)": 1.0, "rev-vdW-DF2": 0.8, "RPBE": null, "ωB97M-V": 1.1}, "spread_in_decades": 0.3}, {"celsius": 350, "log10_per_second": {"r²SCAN+rVV10": 2.7, "HSE06-D3(BJ)": 2.7, "rev-vdW-DF2": 2.6, "RPBE": null, "ωB97M-V": 2.8}, "spread_in_decades": 0.2}]}, {"of": "Backwards from the path's end over the saddle. The molecule can desorb instead, so this doesn't rank gases by how readily they react.", "rates": [{"celsius": 150, "log10_per_second": {"r²SCAN+rVV10": -9.6, "HSE06-D3(BJ)": -9.7, "rev-vdW-DF2": -8.9, "RPBE": null, "ωB97M-V": -9.7}, "spread_in_decades": 0.8}, {"celsius": 250, "log10_per_second": {"r²SCAN+rVV10": -5.4, "HSE06-D3(BJ)": -5.5, "rev-vdW-DF2": -4.9, "RPBE": null, "ωB97M-V": -5.5}, "spread_in_decades": 0.6}, {"celsius": 350, "log10_per_second": {"r²SCAN+rVV10": -2.6, "HSE06-D3(BJ)": -2.7, "rev-vdW-DF2": -2.1, "RPBE": null, "ωB97M-V": -2.7}, "spread_in_decades": 0.6}]}]}, "states": {"about": "All of these are r²SCAN+rVV10's, unless a key names another method. An atom's number is its place in the cell, and a bonded neighbour is any atom within about 1.3 times the sum of the covalent radii, which at a saddle can be a mere contact. Energies count from the surface before the step, with any arriving gas far away. An imaginary wavenumber is from DFT's curvature along a direction that the optimiser's model gave, so its size is a lower limit. Stiff vibrations are the harmonic ones above 1300 cm⁻¹, of the atoms around the reacting bonds alone. A slab's gap and edges are those of the whole thin slab at its k-points, surface states and underside included, so they aren't the material's own. Those points omit Γ, so they can overstate even the slab's gap, and serve only to compare states. Where a molecule has no bound empty level, its LUMO is a state of its box. The dipole is the whole cell's, and is positive where its positive end is on top.", "in_order": [{"state": "the surface before the step", "is": "a minimum", "lengths_Å": {"F122–In102": 2.22}, "bonded_neighbours_Å": {"In102": "O85 2.11, O86 2.11, O84 2.11, F122 2.22, F123 2.22, F121 2.22", "F122": "In102 2.22, In111 2.29, In101 2.45"}, "bader_charges_e": {"In102": 2.03, "F122": -0.78}, "gap_eV": {"r²SCAN+rVV10": 1.99, "HSE06-D3(BJ)": 2.96}, "band_edges_from_the_vacuum_eV": {"r²SCAN+rVV10": {"highest_filled": -7.25, "lowest_empty": -5.26}, "HSE06-D3(BJ)": {"highest_filled": -7.94, "lowest_empty": -4.98}}, "dipole_e_Å": 0.04}, {"state": "the arriving gas", "is": "a molecule of SiCH₃Cl₃", "lengths_Å": {"Si127–Cl128": 2.04}, "stiff_vibrations_per_cm": [1443, 1444, 3043, 3127, 3128], "bonded_neighbours_Å": {"Si127": "C131 1.84, Cl129 2.04, Cl128 2.04, Cl130 2.04", "Cl128": "Si127 2.04"}, "bader_charges_e": {"Si127": 2.99, "Cl128": -0.78}, "homo_lumo_gap_eV": {"r²SCAN+rVV10": 7.48, "HSE06-D3(BJ)": 8.03}}, {"state": "the adsorbed complex", "is": "a minimum off the path, the lowest that was found with the gas whole, which may lie at another site", "energy_eV": -0.84, "lengths_Å": {"Si127–Cl128": 2.06, "Cl128–In98": 2.95, "Cl130–In96": 2.99}, "stiff_vibrations_per_cm": [1427, 1459, 3015, 3100, 3136], "bonded_neighbours_Å": {"In96": "O95 2.08, O112 2.10, O93 2.21, O73 2.21, O90 2.24, Cl130 2.99", "In98": "O93 2.08, O114 2.10, O94 2.21, O74 2.21, O91 2.24, Cl128 2.95", "Si127": "C131 1.83, Cl129 2.03, Cl128 2.06, Cl130 2.07", "Cl128": "Si127 2.06, In98 2.95", "Cl130": "Si127 2.07, In96 2.99"}, "bader_charges_e": {"In96": 1.91, "In98": 1.92, "Si127": 2.97, "Cl128": -0.76, "Cl130": -0.76, "sum over the atoms from the gas": 0.06}, "gap_eV": {"r²SCAN+rVV10": 2.02, "HSE06-D3(BJ)": 2.98}, "dipole_e_Å": 0.41, "other_bonds_since_the_reactants": "In96–Cl130 and In98–Cl128 formed"}, {"state": "the path's start", "is": "a minimum", "energy_eV": -0.51, "lengths_Å": {"Cl128–In102": 4.59, "Si127–F122": 3.21, "Si127–Cl128": 2.05, "F122–In102": 2.2}, "bonded_neighbours_Å": {"In102": "O84 2.11, O85 2.11, O86 2.11, F122 2.20, F121 2.22, F123 2.23", "F122": "In102 2.20, In111 2.32, In101 2.38", "Si127": "C131 1.84, Cl130 2.04, Cl129 2.04, Cl128 2.05", "Cl128": "Si127 2.05"}, "bader_charges_e": {"In102": 2.03, "F122": -0.79, "Si127": 2.99, "Cl128": -0.76, "sum over the atoms from the gas": 0.03}, "gap_eV": {"r²SCAN+rVV10": 2.0, "HSE06-D3(BJ)": 2.97}, "dipole_e_Å": 0.56}, {"state": "the saddle", "is": "a saddle", "energy_eV": 0.27, "lengths_Å": {"Cl128–In102": 3.83, "Si127–F122": 1.9, "Si127–Cl128": 2.22, "F122–In102": 2.35}, "angles_deg": {"Si127–Cl128–In102": 77, "F122–In102–Cl128": 42, "Cl128–Si127–F122": 78, "In102–F122–Si127": 138}, "imaginary_wavenumber_per_cm": 61, "stiff_vibrations_per_cm": [1448, 1449, 3031, 3118, 3131], "bonded_neighbours_Å": {"In102": "O84 2.09, O86 2.10, O85 2.10, F123 2.20, F121 2.20, F122 2.35", "F122": "Si127 1.90, In102 2.35, In101 2.43", "Si127": "C131 1.87, F122 1.90, Cl129 2.06, Cl130 2.10, Cl128 2.22", "Cl128": "Si127 2.22, In111 2.67"}, "bader_charges_e": {"In102": 2.01, "F122": -0.87, "Si127": 3.0, "Cl128": -0.69}, "gap_eV": {"r²SCAN+rVV10": 2.0, "HSE06-D3(BJ)": 2.96}, "dipole_e_Å": 0.14, "other_bonds_since_the_reactants": "In111–Cl128 formed, and In111–F122 parted"}, {"state": "the path's end", "is": "a minimum", "energy_eV": -1.56, "lengths_Å": {"Cl128–In102": 2.63, "Si127–F122": 1.6, "Si127–Cl128": 4.16, "F122–In102": 4.3}, "stiff_vibrations_per_cm": [1437, 1456, 3034, 3118, 3124], "bonded_neighbours_Å": {"In102": "O84 2.09, O86 2.11, O85 2.11, F123 2.22, F121 2.23, Cl128 2.63", "F122": "Si127 1.60", "Si127": "F122 1.60, C131 1.83, Cl130 2.04, Cl129 2.05", "Cl128": "In111 2.62, In102 2.63, In101 2.87"}, "bader_charges_e": {"In102": 1.97, "F122": -0.87, "Si127": 3.09, "Cl128": -0.63}, "gap_eV": {"r²SCAN+rVV10": 2.03, "HSE06-D3(BJ)": 2.99}, "dipole_e_Å": 0.17, "other_bonds_since_the_reactants": "In101–Cl128 and In111–Cl128 formed, and In101–F122 and In111–F122 parted"}, {"state": "the surface after the step", "is": "a minimum", "lengths_Å": {"Cl128–In102": 2.62}, "bonded_neighbours_Å": {"In102": "O84 2.09, O86 2.11, O85 2.11, F121 2.23, F123 2.23, Cl128 2.62", "Cl128": "In102 2.62, In111 2.64, In101 2.84"}, "bader_charges_e": {"In102": 1.97, "Cl128": -0.62}, "gap_eV": {"r²SCAN+rVV10": 2.02, "HSE06-D3(BJ)": 2.98}, "band_edges_from_the_vacuum_eV": {"r²SCAN+rVV10": {"highest_filled": -7.27, "lowest_empty": -5.26}, "HSE06-D3(BJ)": {"highest_filled": -7.96, "lowest_empty": -4.98}}, "dipole_e_Å": 0.03, "other_bonds_since_the_reactants": "In101–Cl128 and In111–Cl128 formed"}, {"state": "the leaving gas", "is": "a molecule of SiCH₃Cl₂F", "lengths_Å": {"Si127–F122": 1.58}, "stiff_vibrations_per_cm": [1444, 1446, 3042, 3124, 3131], "bonded_neighbours_Å": {"F122": "Si127 1.58", "Si127": "F122 1.58, C131 1.83, Cl129 2.03, Cl130 2.03"}, "bader_charges_e": {"F122": -0.87, "Si127": 3.1}, "homo_lumo_gap_eV": {"r²SCAN+rVV10": 7.92, "HSE06-D3(BJ)": 8.29}}]}, "structures": {"about": "Positions in Å of the reacting groups and the atoms that hold them, with the vacuum along +z. The minima and saddles are r²SCAN+rVV10's. The slab is periodic in its plane, so two bonded atoms may be printed a cell apart.", "the path's start": "O84 15.99 0.97 12.29; O85 14.34 -1.93 12.29; O86 12.65 0.96 12.31; In101 12.52 -3.00 13.11; In102 14.33 0.00 13.15; In111 10.83 0.19 13.47; F121 14.39 1.88 14.33; F122 12.70 -0.93 14.28; F123 15.96 -0.98 14.31; Si127 12.23 -1.15 17.44; Cl128 11.50 0.62 16.70; Cl129 11.32 -2.70 16.47; Cl130 14.23 -1.24 17.08; C131 11.89 -1.25 19.25; H132 12.39 -0.43 19.76; H133 10.82 -1.19 19.44; H134 12.27 -2.19 19.64", "the saddle": "O84 16.01 1.01 12.24; O85 14.34 -1.92 12.31; O86 12.64 0.92 12.41; In101 12.54 -3.06 13.11; In102 14.39 0.02 13.13; In111 10.76 0.25 13.54; F121 14.47 1.85 14.35; F122 13.20 -1.30 14.66; F123 16.07 -0.89 14.23; Si127 12.88 -1.36 16.53; Cl128 11.87 0.53 15.96; Cl129 11.51 -2.87 16.23; Cl130 14.84 -2.09 16.64; C131 12.71 -0.95 18.34; H132 13.37 -0.11 18.60; H133 11.69 -0.68 18.58; H134 13.01 -1.81 18.93", "the path's end": "O84 15.99 0.99 12.28; O85 14.31 -1.91 12.32; O86 12.65 0.94 12.32; In101 12.52 -3.04 13.06; In102 14.36 0.03 13.16; In111 10.80 0.20 13.46; F121 14.41 1.93 14.32; F122 15.28 -2.95 16.12; F123 16.01 -0.94 14.29; Si127 14.49 -4.02 17.01; Cl128 12.67 -0.89 14.95; Cl129 15.12 -5.89 16.47; Cl130 15.18 -3.70 18.90; C131 12.67 -3.85 16.94; H132 12.37 -2.84 17.21; H133 12.29 -4.09 15.95; H134 12.23 -4.54 17.67"}, "notes_on_the_results": {"doubts": ["In the adsorbed complex, from which the barrier counts, the gas lies 7 Å from the reacting atom. In r²SCAN+rVV10 0.33 eV of that value is its move from there to the path's start."]}, "run_times": ["search for a molecule's low forms with the learned potential OrbMol-v2, 2 runs (8 atoms): 15 to 17 s each on 8 vCPUs (AMD EPYC, Intel Xeon).", "search for the step's paths with the learned potential PET-MAD and D3(BJ) (134 atoms): 3,881 s on 16 vCPUs (Intel Xeon).", "r²SCAN+rVV10 relaxation, with the learned potential PET-MAD choosing the steps, 11 runs (126 to 134 atoms): 103 to 370 s each on 16 vCPUs (AMD EPYC, AMD EPYC 9755, Intel Xeon, Intel Xeon 6975P-C).", "r²SCAN+rVV10 single point, with a search for lower electronic states, 14 runs (126 to 134 atoms): 194 to 1,041 s each on 16 vCPUs (AMD EPYC, AMD EPYC 9755, Intel Xeon).", "r²SCAN+rVV10 relaxation of a molecule in the DFT code, with the learned potential PET-MAD choosing the steps, 3 runs (8 atoms): 45 to 61 s each on 8 vCPUs (AMD EPYC, Intel Xeon).", "r²SCAN+rVV10 single point of a molecule in the DFT code, with a search for lower electronic states, 5 runs (8 atoms): 56 to 70 s each on 8 vCPUs (AMD EPYC, Intel Xeon).", "r²SCAN+rVV10 search for saddles and their ends in the DFT code, with the learned potential PET-MAD choosing the steps (134 atoms): 4,262 s on 16 vCPUs (AMD EPYC).", "rev-vdW-DF2 single point of a molecule in the DFT code, with a search for lower electronic states, 4 runs (8 atoms): 50 to 99 s each on 8 vCPUs (AMD EPYC, Intel Xeon).", "RPBE single point of a molecule in the DFT code, with a search for lower electronic states, 4 runs (8 atoms): 22 to 69 s each on 8 vCPUs (AMD EPYC, Intel Xeon).", "HSE06-D3(BJ) single point of a molecule in the DFT code, with a search for lower electronic states, 4 runs (8 atoms): 44 to 101 s each on 8 vCPUs (AMD EPYC, Intel Xeon).", "ωB97M-V single point of a molecule in the DFT code, with a search for lower electronic states, 2 runs (8 atoms): 229 to 347 s each on 8 vCPUs (AMD EPYC, Intel Xeon).", "rev-vdW-DF2 single point, with a search for lower electronic states, 3 runs (126 to 134 atoms): 174 to 355 s each on 16 vCPUs (AMD EPYC, Intel Xeon 6975P-C).", "RPBE single point, with a search for lower electronic states, 3 runs (126 to 134 atoms): 143 to 450 s each on 16 vCPUs (AMD EPYC, AMD EPYC 9755).", "HSE06-D3(BJ) single point, with a search for lower electronic states (126 atoms): 31 s on one H200.", "ωB97M-V single point, with a search for lower electronic states, 2 runs (126 atoms): 99 to 102 s each on one H200.", "rev-vdW-DF2 single points on 4 structures in the DFT code, with a search for lower electronic states (134 atoms): 1,946 s on 16 vCPUs (Intel Xeon).", "RPBE single points on 4 structures in the DFT code, with a search for lower electronic states (134 atoms): 848 s on 16 vCPUs (Intel Xeon).", "HSE06-D3(BJ) single points on 4 structures in the DFT code, with a search for lower electronic states (134 atoms): 180 s on one H100.", "ωB97M-V single points on 4 structures in the DFT code, with a search for lower electronic states (134 atoms): 494 s on one H100.", "r²SCAN+rVV10 force constants by finite differences in the DFT code, 6 runs (126 to 134 atoms): 2,530 to 12,435 s each on 16 vCPUs (AMD EPYC, AMD EPYC 9755, Intel Xeon).", "r²SCAN+rVV10 force constants by finite differences in the DFT code, 2 runs (8 atoms): 338 to 381 s each on 8 vCPUs (Intel Xeon).", "search for bound states with the learned potential PET-MAD and D3(BJ) (134 atoms): 331 s on 16 vCPUs (Intel Xeon).", "HSE06-D3(BJ) single point, with a search for lower electronic states, 2 runs (126 to 134 atoms): 37 to 54 s each on one H100.", "ωB97M-V single point, with a search for lower electronic states (134 atoms): 125 s on one H100.", "search for low forms with the learned potential PET-MAD and D3(BJ) (126 atoms): 1,019 s on 16 vCPUs (AMD EPYC).", "r²SCAN+rVV10 relaxation of a molecule in the DFT code, with the learned potential OrbMol-v2 choosing the steps, 2 runs (8 atoms): 35 to 36 s each on 16 vCPUs (AMD EPYC).", "a run of the DFT code that needed more memory, 2 runs (8 atoms): 96 to 100 s each on 8 vCPUs (AMD EPYC).", "ωB97M-V single point of a molecule in the DFT code, with a search for lower electronic states, 2 runs (8 atoms): 15 to 22 s each on one H200."]}